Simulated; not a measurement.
{"formula": "Ba4Fe3S6F4", "space_group": "Pnma", "property": "a calculation that gave no result", "of": {"calculation": "magnetocrystalline anisotropy", "settings": {"functional": "r2SCAN", "self-consistent": false}}, "method": {"name": "magnetocrystalline anisotropy, for the crystal as relaxed in r²SCAN", "program": "dft"}, "notes": ["The remaining notes are on the crystal's structure and ground state.", "r²SCAN can choose the wrong magnetic order, or give one to a crystal that really has none."], "caution": "The crystal's structure or ground state is in some doubt; see the notes after the results.", "structure": {"cell": {"a": 12.307, "b": 19.195, "c": 6.117}, "sites": [["Ba", "8d", 0.0017, 0.0796, 0.2485], ["Ba", "8d", 0.2487, 0.0781, 0.7421], ["Fe", "4c", 0.0594, 0.25, 0.8942], ["Fe", "4c", 0.2039, 0.25, 0.3659], ["Fe", "4c", 0.4082, 0.25, 0.9116], ["S", "4c", 0.0204, 0.25, 0.2604], ["S", "4c", 0.2362, 0.25, 0.7465], ["S", "8d", 0.0109, 0.651, 0.2547], ["S", "8d", 0.2393, 0.648, 0.7388], ["F", "8d", 0.1236, -0.0009, 0.4959], ["F", "8d", 0.1237, 0.0009, 0.9953]], "relaxed_in": "r²SCAN", "starting_structure": "a measured one from the Crystallography Open Database"}, "ground_state": {"method": "r²SCAN", "program": "dft", "energy_above_hull_meV_per_atom": 1, "magnetic_order": "antiferromagnetic"}, "notes_on_the_results": {"notes": ["The anisotropy is not settled, since the spins' response to spin–orbit coupling comes out unstable. An unstable response may be the method's fault, or the calculated collinear order may be no minimum.", "The remaining notes are on the crystal's structure and ground state.", "The crystal's relaxation moved far from the starting structure.", "An atom of Fe has a shortest bond of 2.35 Å, against 2.51 in the starting structure.", "Without a U, the gap in r²SCAN of a compound with moments on an open d shell can be several times too narrow."]}, "run_times": {"this_calculation": ["r²SCAN single point with force-theorem magnetic anisotropy, stopped by an error, 3 runs (136 atoms, 9 k-points, spin-polarised): 22 to 51 min each on 32 vCPUs (Intel Xeon), summing to 1.7 h."]}}